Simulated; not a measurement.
{"formula": "CsRb2CdH5", "space_group": "I4/mcm", "property": "point defect", "of": {"defect": "interstitial Rb"}, "method": {"name": "HSE06 supercell at one k-point, with the atoms held where r²SCAN left them after a search in PBEsol, and corrected for its size", "program": "VASP 6.6.1, with our DFT code for the band gap and the permittivities, and pydefect 0.10.1 for the correction"}, "notes": ["Charges from +1 to −1 were calculated, in a supercell of 72 atoms whose images lie 11.4 Å apart. There, at one mean-value k-point, away from Γ, VASP relaxed eight defect structures with PBEsol, and then, with r²SCAN, the best at each charge that the defect held. A relaxation stops, often at its first step in the second functional, once it is predicted to gain under 4 meV more in the first or 8 meV in the second, and that gain is counted. One that runs out of steps may have up to 50 meV left. The size correction (after Kumagai and Oba) uses a static permittivity of 7.4 to 8.1 by axis.", "Only its likeliest places were calculated, so a lower one may have been missed. Only the nearest neighbours are listed, so longer bonds may be left out.", "The remaining notes are on the crystal's structure and ground state.", "The gap in r²SCAN is typically 20 to 30% too narrow, by our tests."], "caution": "Some of these results are doubtful; see the notes after them.", "structure": {"cell": {"a": 8.079, "c": 12.334}, "sites": [["Cs", "4a", 0, 0, 0.25], ["Rb", "8h", 0.1804, 0.6804, 0], ["Cd", "4b", 0, 0.5, 0.25], ["H", "4c", 0, 0, 0], ["H", "16l", 0.1269, 0.6269, 0.3413]], "relaxed_in": "r²SCAN", "starting_structure": "a calculated one from the Alexandria database"}, "values": {"host_band_gap_eV": 3.79, "stable_charges": [1, 0], "transition_levels": [{"charges": "+1/0", "above_valence_band_eV": null, "below_conduction_band_eV": null}]}, "ground_state": {"method": "r²SCAN", "program": "our DFT code", "energy_above_hull_meV_per_atom": 0, "magnetic_order": "none"}, "notes_on_the_results": {"notes": ["VASP then ran HSE06 on three of the defect's structures and on the perfect cell, with the atoms held. Those are the states that were stable in r²SCAN or might become so, and the hybrid hasn't tested any other charge. The valence-band top is the perfect cell's highest level, moved by r²SCAN's step from its k-point to the true top, and the gap of 3.8 eV is HSE06's by our DFT code.", "A carrier is widely spread in the hybrid. In so small a cell its exchange with itself and the size correction then make its level too deep, so that isn't settled.", "As the Fermi level rises through the gap, the defect's charge goes from +1 to 0. (+1/0) isn't settled, and came out 3.53 eV above the valence-band top and 0.26 eV below the conduction-band bottom. No negative state was found to be stable in the gap (though the crossing (0/−1) lies only 0.10 eV inside the conduction band).", "Counting from the valence-band top, the study from r²SCAN's energies, in the same gap, has (+1/0) at 3.59 eV.", "At a charge of +1, it has 5 H at 2.55 to 2.97 Å, and one Cs atom has moved 0.9 Å away from it. At a charge of 0, with one unpaired electron and 44% of the atoms' spin on three Rb, it has 6 H at 2.54 to 3.04 Å, and one Rb atom has moved 1.4 Å away from it.", "At a charge of 0 a carrier has a wide orbital, which in so small a cell gains up to 0.08 eV too much by exchange with itself, so it may be bound that much less.", "HSE06 often makes so wide a gap too narrow, by a few tenths of an eV or, in the widest, by over 2 eV, so levels may lie further from one edge or both than is given, and one just inside the true gap may be missed."], "on_the_method": {"known_error": "This sort of defect wasn't checked systematically, but donors' levels deeper than 0.1 eV were 0.3 eV from measured ones on average, and anion vacancies' 0.5 eV."}}, "run_times": {"this_property": ["Our DFT code, r²SCAN single point (18 atoms, 3×3×3 k-mesh): 7 s on 4 vCPUs (Intel Xeon).", "Our DFT code, HSE06 single point with band energies (18 atoms, 16 k-points, bands at 1 k-point): 44 s on 16 vCPUs (Intel Xeon).", "Our DFT code, r²SCAN single point with band energies (18 atoms, 75 k-points, bands at 4 k-points): 11 s on 4 vCPUs (Intel Xeon).", "Our DFT code, r²SCAN DFPT Γ-point phonons, permittivity and Born charges with their ground state (18 atoms, 3×3×3 k-mesh, further k-points of its own for the field's response): 42 s on 16 vCPUs (Intel Xeon).", "pydefect, finite-size charge corrections, 11 runs: 1 to 2 s each on 4 vCPUs, summing to 18 s.", "Its runs, timed or not, include those on the perfect crystal, and the semilocal search for the defect's structures."]}}